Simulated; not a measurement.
{"formula": "MnBr2", "space_group": "P-3m1", "property": "band gap and magnetic moments under pressure", "method": {"name": "r²SCAN+U+rVV10 (U = 1.7 eV on Mn), from cells of slightly less and more volume with the shape and atoms relaxed, at 0 K", "program": "dft", "known_error": "In our tests of r²SCAN on nine mostly stiff crystals without moments, the gap's dE/d ln V was on average 1.0 eV from the measured one and its dE/dP 7 meV per GPa, though a soft crystal's error per GPa can be many times that, and those tests say nothing of a magnet's slopes."}, "notes": ["Its molecules, chains or layers are only weakly bound to one another, so the modulus, and any slope per GPa, is rough.", "The remaining notes are on the crystal's structure and ground state.", "In our tests on five chlorides and bromides, the gap in r²SCAN with a U was up to 1.5 eV too narrow.", "r²SCAN+U+rVV10 can choose the wrong magnetic order, or give one to a crystal that really has none."], "values": {"gap_slope_with_pressure_meV_per_GPa": -78.0, "gap_slope_with_log_volume_eV": 1.53, "least_direct_gap_slope_with_log_volume_eV": 1.3, "log_moment_slope_with_log_volume": 0.02, "hydrostatic_bulk_modulus_GPa": 19.7}, "measured": ["Measured: bulk modulus 18.7 GPa."], "structure": {"cell": {"a": 3.861, "c": 6.243}, "sites": [["Mn", "1a", 0, 0, 0], ["Br", "2d", "1/3", "2/3", 0.243]], "relaxed_in": "r²SCAN+U+rVV10 (U = 1.7 eV on Mn)", "starting_structure": "a calculated one from the Materials Project"}, "ground_state": {"method": "r²SCAN+U+rVV10", "program": "dft", "energy_above_hull_meV_per_atom": 0, "band_gap_eV": 3.51, "magnetic_order": "antiferromagnetic"}, "notes_on_the_results": {"notes": ["With 2% less and more volume (steps of 0.02 in ln V), and the shape and atoms relaxed, in the same magnetic order, the pressure changes by +0.43 and −0.36 GPa, which is a bulk modulus of 19.7 GPa. Each 1% of volume changes a by 0.17% and c by 0.67%.", "The r²SCAN+U+rVV10 gap changes by −31 meV when squeezed and by +30 meV when stretched, so dE/d ln V is 1.53 eV and dE/dP is −78.0 meV per GPa.", "The least direct gap changes by −27 meV when squeezed and by +25 meV when stretched, so its dE/d ln V is 1.30 eV and its dE/dP is −66.1 meV per GPa.", "The integral of the spin density's size, which is 1.66 μB per atom, changes by −0.03% when squeezed and by +0.03% when stretched, so d ln m/d ln V is 0.02."]}, "run_times": {"this_property": ["r²SCAN+U+rVV10 relaxation in a fixed cell, 5 runs (6 atoms, 300 k-points, spin-polarised): from 5 s (1 step) to 10 s (3 steps) on 16 vCPUs (AMD EPYC), summing to 35 s.", "r²SCAN+U+rVV10 single point with band energies, 3 runs (6 atoms, 300 k-points, bands at 34 k-points, spin-polarised): 7 to 8 s each on 16 vCPUs (AMD EPYC), summing to 23 s.", "Together these used 15 vCPU-minutes."]}}